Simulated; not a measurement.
{"formula": "La4RhSb", "space_group": "C2/c", "property": "plasma frequency and Fermi velocity", "method": {"name": "r²SCAN", "program": "The DFT code and BoltzTraP2 26.3.1", "known_error": "In our tests on 28 metals, its plasma frequencies missed the measured ones by 13% in the median and were mostly too high, most of all in the magnets Fe and FeSn, at 1.7 and 2.6 times the measured."}, "notes": ["BoltzTraP2 interpolated the bands from 3476 irreducible k-points. The sums over the Fermi surface are at 300 K, without spin–orbit coupling. The plasma frequency is Drude's, unscreened. All electrons are taken to have one mean free path λ, which isn't calculated. Correlations that make electrons heavier are left out."], "values": {"plasma_frequency_eV": 1.72, "rms_fermi_velocity_1e5_m_per_s": 2.17, "resistivity_times_mean_free_path_1e-16_ohm_m2": 39.3, "lowest_plasma_frequency_eV": 1.51, "highest_plasma_frequency_eV": 1.88, "resistivity_times_mean_free_path_along_best_axis_1e-16_ohm_m2": 31.6, "resistivity_times_mean_free_path_along_worst_axis_1e-16_ohm_m2": 50.6}, "structure": {"cell": {"a": 8.891, "b": 14.884, "c": 6.209, "beta": 115.34}, "sites": [["La", "8f", 0.1129, 0.1959, 0.0709], ["La", "8f", 0.2314, 0.4305, 0.3488], ["Rh", "4e", 0, 0.0043, 0.25], ["Sb", "4e", 0, 0.615, 0.25]], "relaxed_in": "r²SCAN", "starting_structure": "a calculated one from the Alexandria database"}, "ground_state": {"method": "r²SCAN", "program": "dft", "energy_above_hull_meV_per_atom": 102, "magnetic_order": "none"}, "notes_on_the_results": {"notes": ["The plasma frequency is 1.88 eV at 10° from c, 1.75 along b and 1.51 at 10° from the normal to the bc plane, with a root mean square of 1.72. On their own k-mesh, these sums have 0.74 states per eV and atom at the Fermi level.", "The resistivity times λ is 31.6 × 10⁻¹⁶ Ω m² at 11° from c, 40.1 along b and 50.6 at 11° from the normal to the bc plane, with a harmonic mean of 39.3."]}, "run_times": {"this_property": ["r²SCAN single point with band energies, 11 runs (12 atoms, 144 k-points): from 23 s (bands at 63 k-points) to 3.2 min (bands at 1,159 k-points) on 16 vCPUs (Intel Xeon), summing to 21 min.", "BoltzTraP2, band interpolation and Boltzmann transport, 4 runs (12 atoms): from 4 s (8 bands, 63 irreducible k-points) to 8 s (9 bands, 1,264 irreducible k-points) on 4 vCPUs (Intel Xeon), summing to 20 s.", "BoltzTraP2, band interpolation and Boltzmann transport (12 atoms, 9 bands, 3,476 irreducible k-points): 31 s on 32 vCPUs (AMD EPYC).", "Together these used 5.8 vCPU-hours."]}}